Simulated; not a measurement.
{"formula": "C15H12N2O2", "space_group": "Cc", "property": "relaxed structure and formation energy", "method": {"name": "r²SCAN+rVV10", "program": "dft", "known_error": "On molecular and organic crystals with hydrogen in our tests, none with a Hubbard U, it put 14 formation energies 0.1 eV per atom below their measured enthalpies, and made volumes 5% too small, on average. Its competing phases and elements may have used any of our builds. Put on one zero, their energies agreed within 0.13 meV per atom in nine of ten, but about one magnetic run in fifty ended in another state."}, "notes": ["The hull is built from a list of measured and predicted phases of these elements, in the same method. Most of those were relaxed by a learned potential and then loosely by DFT, which in a few left the potential's cell as it was.", "The formation energy leaves out zero-point energy, which matters with so much hydrogen.", "The cohesive energy is relative to free atoms, and not to free molecules.", "An organic compound can lie far above the hull and still keep, since its bonds change only over high barriers.", "The groups are judged by their atoms' distances, and leave out bonds to metals.", "A label such as C1 counts that element's sites, in the structure's order.", "The formation energy is relative to graphite, H₂ molecules, O₂ molecules and N₂ molecules.", "Our list of phases has no other structure of this formula, so none was compared.", "In a crystal of molecules, the gap in r²SCAN+rVV10 was typically 35 to 45% narrower than by G₀W₀ in our tests."], "structure": {"cell": {"a": 15.102, "b": 5.817, "c": 15.415, "beta": 117.12}, "sites": [["C", "4a", 0, 0.0482, 0], ["C", "4a", 0.0069, 0.1406, 0.9205], ["C", "4a", 0.0528, 0.1517, 0.5461], ["C", "4a", 0.0664, 0.0315, 0.8851], ["C", "4a", 0.1165, 0.1682, 0.4282], ["C", "4a", 0.1118, 0.2629, 0.5102], ["C", "4a", 0.1702, 0.4679, 0.5526], ["C", "4a", 0.2254, 0.1007, 0.2278], ["C", "4a", 0.2469, 0.2566, 0.171], ["C", "4a", 0.2647, 0.2479, 0.8266], ["C", "4a", 0.2859, 0.0909, 0.7676], ["C", "4a", 0.3326, 0.2216, 0.1587], ["C", "4a", 0.3706, 0.1264, 0.7543], ["C", "4a", 0.3803, 0.1785, 0.4922], ["C", "4a", 0.3937, 0.0326, 0.2005], ["H", "4a", -0.0024, 0.1256, 0.6318], ["H", "4a", 0.0729, 0.1068, 0.824], ["H", "4a", 0.1611, 0.2575, 0.4002], ["H", "4a", 0.1609, 0.1317, 0.2394], ["H", "4a", 0.2031, 0.4561, 0.0088], ["H", "4a", 0.3324, 0.2271, 0.4168], ["H", "4a", 0.3503, 0.3453, 0.1162], ["H", "4a", 0.3356, 0.1476, 0.5297], ["H", "4a", 0.418, 0.2735, 0.7874], ["H", "4a", 0.4233, 0.0246, 0.4956], ["H", "4a", 0.4603, 0.0087, 0.1915], ["H", "4a", 0.4673, 0.2036, 0.3863], ["O", "4a", 0.0429, 0.7684, 0.1236], ["O", "4a", 0.4453, 0.3647, 0.542], ["N", "4a", 0.1835, 0.4443, 0.134], ["N", "4a", 0.2505, 0.3722, 0.8775]], "relaxed_in": "r²SCAN+rVV10", "before_relaxation": {"source": "a measured one from the Crystallography Open Database", "space_group": "Cc", "cell": {"a": 15.476, "b": 5.993, "c": 15.413, "beta": 116.13}, "sites": [["C", "4a", 0, 0.0039, 0], ["C", "4a", 0.0017, 0.0982, 0.9195], ["C", "4a", 0.0555, 0.1872, 0.5415], ["C", "4a", 0.0575, 0.0055, 0.8782], ["C", "4a", 0.1115, 0.1791, 0.4169], ["C", "4a", 0.1116, 0.2797, 0.5002], ["C", "4a", 0.1722, 0.4712, 0.5426], ["C", "4a", 0.2201, 0.1087, 0.2177], ["C", "4a", 0.2446, 0.2612, 0.1648], ["C", "4a", 0.2567, 0.2276, 0.8186], ["C", "4a", 0.2812, 0.0663, 0.7633], ["C", "4a", 0.3318, 0.2384, 0.1599], ["C", "4a", 0.368, 0.0916, 0.7581], ["C", "4a", 0.3868, 0.2307, 0.5031], ["C", "4a", 0.3921, 0.0631, 0.206], ["H", "4a", 0.0185, 0.2041, 0.637], ["H", "4a", 0.0577, 0.0709, 0.8236], ["H", "4a", 0.1485, 0.2398, 0.3888], ["H", "4a", 0.1626, 0.1242, 0.2225], ["H", "4a", 0.2067, 0.4678, 0.0119], ["H", "4a", 0.3406, 0.2691, 0.4389], ["H", "4a", 0.3493, 0.3417, 0.1255], ["H", "4a", 0.3539, 0.1906, 0.541], ["H", "4a", 0.409, 0.2099, 0.7889], ["H", "4a", 0.4248, 0.1067, 0.5004], ["H", "4a", 0.4501, 0.0487, 0.202], ["H", "4a", 0.4653, 0.2748, 0.3923], ["O", "4a", 0.0545, 0.7232, 0.1217], ["O", "4a", 0.4482, 0.4179, 0.5465], ["N", "4a", 0.1797, 0.4405, 0.1215], ["N", "4a", 0.2375, 0.3546, 0.8617]]}}, "values": {"formation_energy_eV_per_atom": -0.06, "energy_above_hull_meV_per_atom": 265, "cohesive_energy_eV_per_atom": 5.19, "band_gap_eV": 2.71, "gap_is_direct": false, "least_direct_gap_eV": 2.78, "density_g_per_cm3": 1.39, "volume_Å3_per_atom": 9.72, "magnetic_order": "none", "covalent_groups_of_non_metals_per_formula_unit": {"C15H12N2O2": 1}, "dimensions_of_bonding": 0, "is_polar": true, "nearest_neighbours_Å": {"H–O": 0.97, "C–H": 1.08, "C–N": 1.16, "C–O": 1.35, "C–C": 1.38}, "neighbours": {"C1 and C3": "1 O at 1.35 to 1.36 Å and 2 C at 1.38 to 1.41 Å", "C2, C4, C5, C8, C12, C13 and C15": "1 H at 1.08 to 1.09 Å and 2 C at 1.38 to 1.41 Å (C–C–C 119 to 121°)", "C6 and C11": "3 C at 1.39 to 1.45 Å", "C7": "1 H at 1.10 Å, 1 N at 1.28 Å and 1 C at 1.45 Å (N–C–C 124°)", "C9": "1 N at 1.39 Å and 2 C at 1.40 and 1.41 Å", "C10": "1 N at 1.16 Å and 1 C at 1.42 Å (N–C–C 177°)", "C14": "3 H at 1.09 Å and 1 O at 1.43 Å", "H1": "1 O at 0.97 Å, facing 1 O at 1.96 Å (O–H···O 119°)", "H2, H3, H4, H5, H6, H7, H8, H9, H10, H11 and H12": "1 C at 1.08 to 1.10 Å", "O1": "1 H at 0.97 Å and 1 C at 1.35 Å", "O2": "2 C at 1.36 and 1.43 Å (116° apart)", "N1": "2 C at 1.28 and 1.39 Å (119° apart)", "N2": "1 C at 1.16 Å"}, "lowest_mixture_of_other_formulas": [{"formula": "C", "share_of_atoms": 0.468}, {"formula": "NH3·H2O", "space_group": "Pbca", "share_of_atoms": 0.452, "formation_energy_eV_per_atom": -0.675}, {"formula": "CH4", "space_group": "I-43m", "share_of_atoms": 0.081, "formation_energy_eV_per_atom": -0.258, "structure_is_from": "the Materials Project"}], "energy_above_that_mixture_meV_per_atom": 265}, "measured": ["Measured at an unlisted temperature: a = 15.476 Å, b = 5.993 Å, c = 15.413 Å and β = 116.13° (Zhou et al., Acta Crystallographica E, 2009; COD 2222871). The relaxed volume is 6.1% smaller. In the measured cell, the relaxed fractional coordinates put the farthest atom 0.56 Å from its measured place. One C atom's nearest N in the measured crystal lies at 1.13 Å, and in the relaxed one those two lie 1.16 Å apart. Either the calculation or the measurement may be at fault, since published coordinates are often much less sure than the cell."], "notes_on_the_results": {"notes": ["DFT reaches this structure both by itself and after a learned potential has taken the relaxation's first steps. No distortion of lower symmetry was looked for, except any that an order of spins or orbitals brings, so the crystal may be unstable against one.", "Its volume ends 6% smaller than in the measured structure from which it began. The calculation leaves out thermal and zero-point expansion.", "The strongest bonds, judged by their lengths, form separate C₁₅H₁₂O₂N₂ groups, and the shortest contact between those is H–H at 2.13 Å. Between atoms other than H it is C–O at 3.14 Å.", "No moments survive from a start with parallel spins.", "The band gap is indirect, from a point near k = (0.72, 0.03, −0.31) to the zone-boundary point k = (0.5, 0.5, −0.5). The least direct gap lies at a point near k = (1, 0.4, 0). Here k is in the reciprocal axes of the conventional cell."]}, "run_times": {"relaxation_and_ground_state": ["The learned potential PET-MAD, first guess at the structure, which DFT may not use (62 atoms): 54 s on 4 vCPUs (AMD EPYC).", "r²SCAN+rVV10 single point, 2 runs (62 atoms, 25 k-points, spin-polarised): 32 to 37 s each on 16 vCPUs (Intel Xeon).", "r²SCAN+rVV10 relaxation, 4 runs (62 atoms): from 20 s (100 k-points, 2 steps) to 1.8 min (25 k-points, 18 steps) on 16 vCPUs, summing to 3.0 min.", "r²SCAN+rVV10 single point with band energies, 3 runs (62 atoms, 25 k-points): from 24 s (bands at 15 k-points) to 58 s (bands at 61 k-points) on 16 vCPUs (Intel Xeon), summing to 2.2 min.", "Together these used 1.8 vCPU-hours."]}}